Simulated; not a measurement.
{"formula": "Pr2NiO4", "space_group": "I4/mmm", "property": "phonon spectrum", "method": {"name": "harmonic phonons by finite displacements in r²SCAN+U", "program": "Our DFT code for the forces and phonopy 4.13 for the interpolation, with our own scripts for the force constants and sums", "known_error": "In our tests of r²SCAN, 11 of 136 crystals with a measured structure had an imaginary mode, and in 7 crystals whose lowest mode was at 20i to 73i cm⁻¹, VASP's lay within 9 cm⁻¹ of it."}, "notes": ["The force constants are from frozen waves at 8 distinct wavevectors, on a superlattice that is at least 10 Å across.", "Its magnetic state has less symmetry than its space group, as has any distortion that comes with it, which can split modes, and where it makes two kinds of one named point, the softer is listed.", "The LO–TO splitting is from Born charges and ε∞ found by perturbation theory in our DFT code with PBEsol+U, on the crystal as relaxed in PBEsol+U, with a U of 6.2 eV on Ni, so the longitudinal modes and the highest frequency are less sure than the rest.", "The optical frequencies at Γ are without the shift of the longitudinal modes.", "The zone's boundary is listed only where a wave doubles the cell.", "The dispersion's lines are in the reciprocal axes of the conventional cell, and run from Γ up to the wave that doubles the primitive cell. A point with * is interpolated, which is least sure for the lowest branches, and can make a real mode imaginary. At ζ = 0 the longitudinal modes have their shift for that direction. The moments make some equivalent directions unlike. Each line is only one of those, and its indices don't say which.", "A negative frequency is an imaginary one.", "Wavevectors q are in the reciprocal axes of the conventional cell.", "Our tests of these vibrations against measurement had no crystal with a partly filled 4f shell in the core.", "The remaining notes are on the crystal's structure and ground state.", "A real form can lie above another if it is made at high pressure or temperature. DFT can also misrank two forms, as r²SCAN puts rutile above anatase, and hcp Co above bcc.", "Pr is calculated as trivalent, with its 4f electrons held in the core, so their moment and levels are left out. Its PAW file is pslibrary's, regenerated with an added f projector that was set by agreement with VASP.", "Pr's filled 4f level can really lie above the anions' bands, and narrow the gap greatly.", "In our tests on oxides of divalent Mn or Ni, the gap in r²SCAN with a U was mostly too narrow, by up to 1.8 eV.", "r²SCAN+U can choose the wrong magnetic order, or give one to a crystal that really has none."], "caution": "Some of these results are doubtful; see the notes after them.", "values": {"has_imaginary_modes": true, "most_imaginary_frequency_cm-1": -116, "most_imaginary_at": "q = (1/2, 1/2, 0)", "highest_frequency_cm-1": 757, "optical_frequencies_at_gamma_cm-1": [75, 75, 98, 99, 159, 216, 216, 234, 234, 242, 280, 284, 362, 362, 473, 509, 709, 709], "highest_longitudinal_frequency_at_gamma_cm-1": 737, "frequencies_at_zone_boundary_cm-1": {"q = (1/2, 1/2, 0)": [-116, 58, 67, 102, 130, 143, 151, 171, 172, 190, 228, 299, 309, 338, 371, 377, 405, 442, 506, 593, 756], "q = (0, 0, 1)": [54, 54, 78, 78, 131, 132, 142, 150, 150, 165, 173, 263, 263, 277, 361, 362, 454, 479, 592, 709, 710], "q = (1/2, 0, 1/2)": [71, 75, 76, 98, 124, 158, 171, 188, 198, 219, 266, 272, 300, 340, 341, 379, 397, 468, 501, 702, 705]}, "dispersion_cm-1": {"(ζ, 0, 0)": {"ζ = 0": [0, 0, 0, 75, 75, 98, 159, 216, 216, 226, 234, 234, 242, 280, 284, 362, 460, 473, 509, 709, 737], "ζ = 1/4*": [52, 68, 76, 90, 124, 127, 143, 199, 209, 233, 239, 266, 277, 287, 327, 354, 423, 491, 494, 708, 722], "ζ = 1/2*": [59, 75, 77, 99, 137, 161, 168, 173, 205, 222, 265, 279, 296, 338, 341, 381, 393, 468, 501, 702, 705], "ζ = 3/4*": [71, 71, 78, 92, 121, 156, 161, 163, 166, 181, 244, 270, 286, 299, 351, 373, 434, 458, 532, 708, 718], "ζ = 1": [54, 54, 78, 78, 131, 132, 142, 150, 150, 165, 173, 263, 263, 277, 361, 362, 454, 479, 592, 709, 710]}, "(ζ, ζ, 0)": {"ζ = 0": [0, 0, 0, 75, 75, 98, 159, 216, 216, 226, 234, 234, 242, 280, 284, 362, 460, 473, 509, 709, 737], "ζ = 1/8*": [49, 58, 75, 79, 85, 106, 155, 210, 223, 225, 233, 244, 263, 295, 296, 349, 440, 489, 501, 694, 743], "ζ = 1/4*": [70, 75, 90, 92, 112, 142, 144, 189, 198, 220, 255, 285, 310, 311, 318, 324, 419, 479, 501, 655, 753], "ζ = 3/8*": [-57, 62, 69, 110, 120, 139, 175, 175, 178, 202, 225, 299, 312, 333, 350, 358, 407, 453, 506, 613, 757], "ζ = 1/2": [-116, 58, 67, 102, 130, 143, 151, 171, 172, 190, 228, 299, 309, 338, 371, 377, 405, 442, 506, 593, 756]}, "(0, 0, ζ)": {"ζ = 0": [0, 0, 0, 75, 75, 98, 99, 159, 216, 216, 234, 234, 242, 280, 362, 363, 464, 473, 582, 709, 709], "ζ = 1/4*": [20, 21, 44, 75, 75, 101, 101, 158, 204, 204, 236, 243, 243, 279, 362, 362, 464, 473, 583, 709, 709], "ζ = 1/2*": [38, 38, 76, 77, 86, 109, 109, 156, 184, 184, 221, 254, 254, 279, 362, 362, 461, 474, 587, 709, 710], "ζ = 3/4*": [50, 50, 78, 78, 121, 121, 124, 155, 163, 163, 197, 260, 261, 278, 362, 362, 456, 478, 591, 709, 710], "ζ = 1": [54, 54, 78, 78, 131, 132, 142, 150, 150, 165, 173, 263, 263, 277, 361, 362, 454, 479, 592, 709, 710]}}, "density_of_states": {"bin_width_cm-1": 40, "percent_of_modes": [1, 8, 10, 10, 12, 6, 7, 9, 8, 4, 4, 5, 5, 1, 0, 1, 2, 2, 4], "percent_imaginary": 1.7}, "mean_frequency_cm-1": null, "zero_point_energy_meV_per_atom": null, "vibrational_entropy_J_per_K_mol_atoms": null, "isochoric_heat_capacity_J_per_K_mol_atoms": null}, "structure": {"cell": {"a": 3.849, "c": 12.441}, "sites": [["Pr", "4e", 0, 0, 0.3645], ["Ni", "2a", 0, 0, 0], ["O", "4c", 0, 0.5, 0], ["O", "4e", 0, 0, 0.1767]], "relaxed_in": "r²SCAN+U (U = 2.4 eV on Ni)", "starting_structure": "a calculated one from the Materials Project"}, "ground_state": {"method": "r²SCAN+U", "program": "our DFT code", "energy_above_hull_meV_per_atom": 21, "magnetic_order_without_4f_moments": "antiferromagnetic"}, "notes_on_the_results": {"notes": ["There are imaginary modes at 3 of the 8 wavevectors that were calculated. The lowest calculated mode is 116i cm⁻¹ at q = (1/2, 1/2, 0). It has 81% of its kinetic energy on O and 19% on Pr, and moves the atoms mostly perpendicular to c. O moves furthest. So the crystal would distort at 0 K, unless zero-point motion prevents it. Heat can make such a structure stable, which harmonic phonons can't show.", "The sums over the modes don't count as values, since they need every mode to be real. With every imaginary mode, which is 1.7% of all, taken as a real one of the same size, the sums over the zone give a mean frequency of 283 cm⁻¹, a zero-point energy of 52.6 meV per atom, and at 298 K an entropy of 25.6 and a heat capacity of 20.8 J/(K·mol of atoms).", "The forces are those of its calculated antiferromagnetic order at 0 K.", "The remaining notes are on the crystal's structure and ground state.", "Another structure of this formula, a measured one (COD 1006010) in space group Cmce, lies 8 meV per atom below the crystal."]}, "run_times": {"this_property": ["Our DFT code, r²SCAN+U single point (14 atoms, 128 k-points, spin-polarised): 20 s on 4 vCPUs (AMD EPYC).", "Our DFT code, r²SCAN+U single point, 51 runs (spin-polarised): from 12 s (14 atoms, 128 k-points) to 2.1 min (28 atoms, 64 k-points) on 16 vCPUs (AMD EPYC), summing to 26 min.", "Our DFT code, PBEsol+U single point, 2 runs (14 atoms, spin-polarised): 13 s (75 k-points) and 29 s (200 k-points) on 4 vCPUs (AMD EPYC).", "Our DFT code, PBEsol+U relaxation (14 atoms, 75 k-points, spin-polarised, 6 steps): 30 s on 16 vCPUs (AMD EPYC).", "Our DFT code, PBEsol+U single point with band energies (14 atoms, 200 k-points, bands at 63 k-points, spin-polarised): 10 s on 16 vCPUs (AMD EPYC).", "Our DFT code, PBEsol+U single point with band energies (14 atoms, 200 k-points, bands at 8 k-points, spin-polarised): 35 s on 4 vCPUs (AMD EPYC).", "Our DFT code, PBEsol+U DFPT permittivity and Born charges with their ground state (14 atoms, 96 k-points, 384-point k-mesh for the field's response in a reduced basis, spin-polarised): 2.6 min on 16 vCPUs (AMD EPYC).", "phonopy, phonon spectrum and thermal properties from given force constants (7 atoms): 3 s on 4 vCPUs (AMD EPYC).", "phonopy, phonon density of states from given force constants (7 atoms): 3 s on 4 vCPUs (AMD EPYC).", "phonopy, phonon dispersion from given force constants (7 atoms): 2 s on 4 vCPUs (AMD EPYC).", "Together these used 7.9 vCPU-hours."]}}